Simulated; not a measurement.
{"formula": "La3Y2Sb3", "space_group": "P6_3/mcm", "property": "magnetic ground state among collinear orders", "method": {"name": "r²SCAN+rVV10", "program": "dft", "known_error": "On metals with no moment on V to Ni or in an f shell in our tests, it told rightly whether a magnet has a net moment or is an antiferromagnet in 4 of 7, gave moments to 7 of 18 that have no magnetic order, and made weak magnets' moments several times too large. Its competing phases and elements may have used any of our builds. Put on one zero, their energies agreed within 0.13 meV per atom in nine of ten, but about one magnetic run in fifty ended in another state."}, "notes": ["The moments are spins alone, and a site's is that within a sphere whose radius is about 0.4 of its atom's shortest bond.", "The values with spin–orbit coupling rest on a further run, with no atom moved and the spins started along c. All the others leave it out."], "caution": "Some of these results are doubtful; see the notes after them.", "values": {"magnetic_order": "antiferromagnetic", "kind_of_order_is_decided_in_this_method": false, "net_moment_μB_per_formula_unit": 0.0, "site_moments_μB": {"La": [0.14, -0.14, 0.0], "Y": [0.33, -0.33], "Sb": [0.04, -0.04, 0.0]}, "with_spin_orbit": {"sizes_of_spin_moments_μB": {"Y": 0.32}}, "without_it_on_the_same_k_points": {"sizes_of_spin_moments_μB": {"Y": 0.32}}, "list_of_orders": [{"order": "parallel spins", "energy_meV_per_magnetic_atom": 0}, {"order": "the ground state's order (spins opposed in 1/3 of the Y–Y pairs at 5.37 Å)", "energy_meV_per_magnetic_atom": 0.3}, {"order": "spins opposed in all of the Y–Y pairs at 5.37 Å (0.2 μB on Y)", "energy_meV_per_magnetic_atom": 2.0}, {"order": "spins opposed in 2/3 of the Y–Y pairs at 5.37 Å", "energy_meV_per_magnetic_atom": 4.6}]}, "structure": {"cell": {"a": 9.301, "c": 6.542}, "sites": [["La", "6g", 0.2507, 0, 0.25], ["Y", "4d", "1/3", "2/3", 0], ["Sb", "6g", 0.6068, 0, 0.25]], "relaxed_in": "r²SCAN+rVV10", "starting_structure": "a calculated one from the Alexandria database"}, "ground_state": {"method": "r²SCAN+rVV10", "program": "dft", "energy_above_hull_meV_per_atom": 33}, "notes_on_the_results": {"notes": ["By their coarse meshes of k-points, the list's energies can be several meV off.", "The magnetic order is undecided, since the lowest states are too close to rank with confidence. One of them has a net moment of 1.9 μB per formula unit, and the values are for another. Spins are parallel out to 3.27 Å, and opposed in 1/3 of the Y–Y pairs at 5.37 Å and in 1/3 at 6.29 Å. The spins form (100) layers 2.7 to 5.4 Å apart, two up and two down. DFT often gives a metal weak moments that the real one lacks, so this one's may not be real.", "This is the lowest state found from 14 collinear starts. The list's distances and energies, per Y, are from rougher runs with fewer k-points, on the structure relaxed from parallel spins. With the full k-points, and relaxed only where that promised a gain, this state lies 1.1 meV per Y below parallel spins. Relaxing this order promised next to no gain, so its structure is the one to which the parallel start relaxed. The list leaves out the state without moments, which lies at +22."]}}